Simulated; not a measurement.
{"material": "amorphous Er₂Si₂O₇ on 4H-SiC", "family": "amorphous insulators on GaN and silicon carbide", "design": {"channel": "4H-SiC", "host": "Er", "guest": "Si", "share": 0.5, "nitrogen": 0}, "what": "one periodic stack of amorphous Er₂Si₂O₇ and 4H-SiC(0001), with two interfaces", "formula": "Er18C120H24O75Si138", "method": "Quenched from the melt with the learned potential PET-MAD, and partly relaxed in r²SCAN (our DFT code) with the channel's inner planes held. The barriers use this stack's line-up, HSE06 edges for the channel, and dielectric-dependent PBE0 edges for the vibrating glass. The channel is two mirrored halves, whose backs are capped with hydrogen and face each other across a gap.", "check_against_measurements": {"summary": "Barriers for holes were compared with 18 photoemission values from three groups, mostly of simple oxides on GaN. A change of insulator within one group's values was 0.63 eV off, against 1.03 eV for predicting no change, but among the metal oxides alone it was hardly better than predicting no change. Barriers for electrons failed the same check (1.6 eV off, no better than no change), and oxynitrides, the interface's own dipole and the other properties are unchecked.", "properties": {"barrier for holes": {"bar": "missed, with an error in a change of 0.63 eV, where 0.5 was allowed and predicting no change gives 1.03", "least_change_taken_as_resolved": "0.65 eV"}}, "failed": {"barrier for electrons": "an error in a change of 1.63 eV, against a bar of 0.50 and 1.60 for predicting no change"}}, "known_limit": "Against 12 measured cases on GaN and SiC, ten of this method's conduction edges were within about 0.8 eV, as often high as low. MgO's was about 3 eV too low, and that of an oxide of Al and Ti 1.5 eV too high. So a change in the barrier for electrons between insulators was no better than predicting none. Where our DFT code holds a lanthanide's 4f shell in the core, it uses pslibrary's PAW files with an added f projector. That projector was set by agreement with VASP, so a repeat in VASP isn't wholly independent.", "caveats": ["The learned potential treated Er as Y. DFT has Er with its 4f shell in the core, so the edges leave out any 4f levels.", "By our own rule, a cell is partly crystallised if its cations' strongest Bragg peak is over half a perfect crystal's. Glassy ones have 0.15 to 0.4 of it, and some lie between.", "The hybrid's gaps of these glasses can miss those of real films by about 2 eV either way. Silica's is 9.9 eV against a measured 8.9 (Afanas'ev and Stesmans, 2000), and MgO's barriers on GaN are 2.3 eV for holes and 0.1 for electrons, against a measured 1.2 and 2.8 (Supardan and colleagues, 2019)."], "against_photoemission": "This very pair wasn't compared. In the check's SiO₂ on 4H-SiC, the insulator's conduction edge over the channel's valence edge is 0.13 eV above one group's measured value, and the barrier for holes is 0.88 eV above one group's measured value. This design may miss by another amount.", "quench_ps": 13.8, "partly_crystallised": false, "strongest_bragg_peak_of_the_cations": 0.235, "barriers_ev": {"electrons": 1.926, "holes": 2.238}, "r2scan_gap_at_one_k_point_ev": 3.019, "largest_force_left_ev_angstrom": 0.3, "structure_from_learned_potential": {"lattice_angstrom": [[9.228, 5.328, 0.0], [-9.228, 5.328, 0.0], [0.0, 0.0, 44.967]], "sites_fractional": [["Si", 0.9962, 0.5033, 0.6095], ["Si", 0.1671, 0.8361, 0.6091], ["Si", 0.9985, 0.0052, 0.6108], ["Si", 0.1668, 0.3384, 0.6086], ["Si", 0.3298, 0.6652, 0.6098], ["Si", 0.3341, 0.1695, 0.6084], ["Si", 0.5005, 0.5022, 0.6067], ["Si", 0.6646, 0.8333, 0.6073], ["Si", 0.497, 0.0028, 0.6097], ["Si", 0.6682, 0.3388, 0.6116], ["Si", 0.8295, 0.6669, 0.6084], ["Si", 0.8323, 0.1647, 0.6115], ["C", 0.1663, 0.669, 0.5956], ["C", 0.3322, 0.0022, 0.5944], ["C", 0.1661, 0.1695, 0.5961], ["C", 0.3332, 0.5025, 0.5945], ["C", 0.4967, 0.8345, 0.5964], ["C", 0.5, 0.3344, 0.5954], ["C", 0.6664, 0.6686, 0.5933], ["C", 0.8322, 0.0009, 0.5954], ["C", 0.667, 0.1686, 0.5974], ["C", 0.8311, 0.5027, 0.5948], ["C", 0.9987, 0.8362, 0.5971], ["C", 0.997, 0.3338, 0.5963], ["Si", 0.1667, 0.6672, 0.5536], ["Si", 0.3333, 0.0003, 0.553], ["Si", 0.1664, 0.167, 0.5536], ["Si", 0.3331, 0.5005, 0.5529], ["Si", 0.4989, 0.8335, 0.5536], ["Si", 0.5003, 0.3332, 0.5534], ["Si", 0.667, 0.6668, 0.5523], ["Si", 0.8334, 0.0005, 0.5535], ["Si", 0.6671, 0.1673, 0.5544], ["Si", 0.8327, 0.5003, 0.5534], ["Si", 0.9997, 0.8339, 0.5539], ["Si", 0.9987, 0.333, 0.5539], ["C", 0.1667, 0.5, 0.5396], ["C", 0.3333, 0.8333, 0.5396], ["C", 0.1667, 1.0, 0.5396], ["C", 0.3333, 0.3333, 0.5396], ["C", 0.5, 0.6667, 0.5396], ["C", 0.5, 0.1667, 0.5396], ["C", 0.6667, 0.5, 0.5396], ["C", 0.8333, 0.8333, 0.5396], ["C", 0.6667, 1.0, 0.5396], ["C", 0.8333, 0.3333, 0.5396], ["C", 0.0, 0.6667, 0.5396], ["C", 0.0, 0.1667, 0.5396], ["Si", 0.1667, 0.5, 0.4974], ["Si", 0.3333, 0.8333, 0.4974], ["Si", 0.1667, 1.0, 0.4974], ["Si", 0.3333, 0.3333, 0.4974], ["Si", 0.5, 0.6667, 0.4974], ["Si", 0.5, 0.1667, 0.4974], ["Si", 0.6667, 0.5, 0.4974], ["Si", 0.8333, 0.8333, 0.4974], ["Si", 0.6667, 1.0, 0.4974], ["Si", 0.8333, 0.3333, 0.4974], ["Si", 0.0, 0.6667, 0.4974], ["Si", 0.0, 0.1667, 0.4974], ["C", 0.1667, 0.6667, 0.4834], ["C", 0.3333, 0.0, 0.4834], ["C", 0.1667, 0.1667, 0.4834], ["C", 0.3333, 0.5, 0.4834], ["C", 0.5, 0.8333, 0.4834], ["C", 0.5, 0.3333, 0.4834], ["C", 0.6667, 0.6667, 0.4834], ["C", 0.8333, 0.0, 0.4834], ["C", 0.6667, 0.1667, 0.4834], ["C", 0.8333, 0.5, 0.4834], ["C", 0.0, 0.8333, 0.4834], ["C", 0.0, 0.3333, 0.4834], ["Si", 0.1667, 0.6667, 0.4414], ["Si", 0.3333, 0.0, 0.4414], ["Si", 0.1667, 0.1667, 0.4414], ["Si", 0.3333, 0.5, 0.4414], ["Si", 0.5, 0.8333, 0.4414], ["Si", 0.5, 0.3333, 0.4414], ["Si", 0.6667, 0.6667, 0.4414], ["Si", 0.8333, 0.0, 0.4414], ["Si", 0.6667, 0.1667, 0.4414], ["Si", 0.8333, 0.5, 0.4414], ["Si", 0.0, 0.8333, 0.4414], ["Si", 0.0, 0.3333, 0.4414], ["C", 1.0, 0.5, 0.4276], ["C", 0.1667, 0.8333, 0.4276], ["C", 0.0, 0.0, 0.4276], ["C", 0.1667, 0.3333, 0.4276], ["C", 0.3333, 0.6667, 0.4276], ["C", 0.3333, 0.1667, 0.4276], ["C", 0.5, 0.5, 0.4276], ["C", 0.6667, 0.8333, 0.4276], ["C", 0.5, 1.0, 0.4276], ["C", 0.6667, 0.3333, 0.4276], ["C", 0.8333, 0.6667, 0.4276], ["C", 0.8333, 0.1667, 0.4276], ["Si", 1.0, 0.5, 0.3855], ["Si", 0.1667, 0.8333, 0.3855], ["Si", 0.0, 0.0, 0.3855], ["Si", 0.1667, 0.3333, 0.3855], ["Si", 0.3333, 0.6667, 0.3855], ["Si", 0.3333, 0.1667, 0.3855], ["Si", 0.5, 0.5, 0.3855], ["Si", 0.6667, 0.8333, 0.3855], ["Si", 0.5, 1.0, 0.3855], ["Si", 0.6667, 0.3333, 0.3855], ["Si", 0.8333, 0.6667, 0.3855], ["Si", 0.8333, 0.1667, 0.3855], ["C", 0.1667, 0.6667, 0.3714], ["C", 0.3333, 0.0, 0.3714], ["C", 0.1667, 0.1667, 0.3714], ["C", 0.3333, 0.5, 0.3714], ["C", 0.5, 0.8333, 0.3714], ["C", 0.5, 0.3333, 0.3714], ["C", 0.6667, 0.6667, 0.3714], ["C", 0.8333, 0.0, 0.3714], ["C", 0.6667, 0.1667, 0.3714], ["C", 0.8333, 0.5, 0.3714], ["C", 0.0, 0.8333, 0.3714], ["C", 0.0, 0.3333, 0.3714], ["H", 0.1667, 0.6667, 0.3476], ["H", 0.3333, 0.0, 0.3476], ["H", 0.1667, 0.1667, 0.3476], ["H", 0.3333, 0.5, 0.3476], ["H", 0.5, 0.8333, 0.3476], ["H", 0.5, 0.3333, 0.3476], ["H", 0.6667, 0.6667, 0.3476], ["H", 0.8333, 0.0, 0.3476], ["H", 0.6667, 0.1667, 0.3476], ["H", 0.8333, 0.5, 0.3476], ["H", 0.0, 0.8333, 0.3476], ["H", 0.0, 0.3333, 0.3476], ["Si", 0.0013, 0.5033, 0.9994], ["Si", 0.1737, 0.8383, 0.0004], ["Si", 0.0046, 0.0033, 0.9996], ["Si", 0.1697, 0.3324, 0.0008], ["Si", 0.3352, 0.6641, 0.9996], ["Si", 0.3336, 0.1635, 0.0021], ["Si", 0.5017, 0.4958, 0.0006], ["Si", 0.6692, 0.8393, 0.9999], ["Si", 0.4995, 0.0061, 0.0009], ["Si", 0.6709, 0.3363, 0.0019], ["Si", 0.8368, 0.6712, 0.9987], ["Si", 0.8381, 0.1725, 0.9986], ["C", 0.1693, 0.6679, 0.0132], ["C", 0.3345, 0.0002, 0.0159], ["C", 0.1685, 0.1665, 0.0148], ["C", 0.3374, 0.5001, 0.014], ["C", 0.4996, 0.8359, 0.013], ["C", 0.5019, 0.332, 0.015], ["C", 0.6679, 0.6681, 0.0128], ["C", 0.838, 0.0053, 0.0132], ["C", 0.6709, 0.169, 0.0139], ["C", 0.8363, 0.5045, 0.0138], ["C", 0.0034, 0.8356, 0.0133], ["C", 0.0027, 0.3371, 0.0136], ["Si", 0.1671, 0.6667, 0.0557], ["Si", 0.3332, 0.9996, 0.057], ["Si", 0.1664, 0.1662, 0.0564], ["Si", 0.3342, 0.5002, 0.0561], ["Si", 0.4995, 0.8336, 0.0556], ["Si", 0.5002, 0.3332, 0.0566], ["Si", 0.667, 0.6669, 0.0555], ["Si", 0.8345, 0.0014, 0.0556], ["Si", 0.6677, 0.167, 0.0561], ["Si", 0.8342, 0.5012, 0.056], ["Si", 0.0004, 0.8338, 0.0557], ["Si", 0.0, 0.3339, 0.0557], ["C", 0.1667, 0.5, 0.0699], ["C", 0.3333, 0.8333, 0.0699], ["C", 0.1667, 1.0, 0.0699], ["C", 0.3333, 0.3333, 0.0699], ["C", 0.5, 0.6667, 0.0699], ["C", 0.5, 0.1667, 0.0699], ["C", 0.6667, 0.5, 0.0699], ["C", 0.8333, 0.8333, 0.0699], ["C", 0.6667, 1.0, 0.0699], ["C", 0.8333, 0.3333, 0.0699], ["C", 0.0, 0.6667, 0.0699], ["C", 0.0, 0.1667, 0.0699], ["Si", 0.1667, 0.5, 0.112], ["Si", 0.3333, 0.8333, 0.112], ["Si", 0.1667, 1.0, 0.112], ["Si", 0.3333, 0.3333, 0.112], ["Si", 0.5, 0.6667, 0.112], ["Si", 0.5, 0.1667, 0.112], ["Si", 0.6667, 0.5, 0.112], ["Si", 0.8333, 0.8333, 0.112], ["Si", 0.6667, 1.0, 0.112], ["Si", 0.8333, 0.3333, 0.112], ["Si", 0.0, 0.6667, 0.112], ["Si", 0.0, 0.1667, 0.112], ["C", 0.1667, 0.6667, 0.126], ["C", 0.3333, 0.0, 0.126], ["C", 0.1667, 0.1667, 0.126], ["C", 0.3333, 0.5, 0.126], ["C", 0.5, 0.8333, 0.126], ["C", 0.5, 0.3333, 0.126], ["C", 0.6667, 0.6667, 0.126], ["C", 0.8333, 0.0, 0.126], ["C", 0.6667, 0.1667, 0.126], ["C", 0.8333, 0.5, 0.126], ["C", 0.0, 0.8333, 0.126], ["C", 0.0, 0.3333, 0.126], ["Si", 0.1667, 0.6667, 0.168], ["Si", 0.3333, 0.0, 0.168], ["Si", 0.1667, 0.1667, 0.168], ["Si", 0.3333, 0.5, 0.168], ["Si", 0.5, 0.8333, 0.168], ["Si", 0.5, 0.3333, 0.168], ["Si", 0.6667, 0.6667, 0.168], ["Si", 0.8333, 0.0, 0.168], ["Si", 0.6667, 0.1667, 0.168], ["Si", 0.8333, 0.5, 0.168], ["Si", 0.0, 0.8333, 0.168], ["Si", 0.0, 0.3333, 0.168], ["C", 1.0, 0.5, 0.1819], ["C", 0.1667, 0.8333, 0.1819], ["C", 0.0, 0.0, 0.1819], ["C", 0.1667, 0.3333, 0.1819], ["C", 0.3333, 0.6667, 0.1819], ["C", 0.3333, 0.1667, 0.1819], ["C", 0.5, 0.5, 0.1819], ["C", 0.6667, 0.8333, 0.1819], ["C", 0.5, 1.0, 0.1819], ["C", 0.6667, 0.3333, 0.1819], ["C", 0.8333, 0.6667, 0.1819], ["C", 0.8333, 0.1667, 0.1819], ["Si", 1.0, 0.5, 0.224], ["Si", 0.1667, 0.8333, 0.224], ["Si", 0.0, 0.0, 0.224], ["Si", 0.1667, 0.3333, 0.224], ["Si", 0.3333, 0.6667, 0.224], ["Si", 0.3333, 0.1667, 0.224], ["Si", 0.5, 0.5, 0.224], ["Si", 0.6667, 0.8333, 0.224], ["Si", 0.5, 1.0, 0.224], ["Si", 0.6667, 0.3333, 0.224], ["Si", 0.8333, 0.6667, 0.224], ["Si", 0.8333, 0.1667, 0.224], ["C", 0.1667, 0.6667, 0.238], ["C", 0.3333, 0.0, 0.238], ["C", 0.1667, 0.1667, 0.238], ["C", 0.3333, 0.5, 0.238], ["C", 0.5, 0.8333, 0.238], ["C", 0.5, 0.3333, 0.238], ["C", 0.6667, 0.6667, 0.238], ["C", 0.8333, 0.0, 0.238], ["C", 0.6667, 0.1667, 0.238], ["C", 0.8333, 0.5, 0.238], ["C", 0.0, 0.8333, 0.238], ["C", 0.0, 0.3333, 0.238], ["H", 0.1667, 0.6667, 0.2618], ["H", 0.3333, 0.0, 0.2618], ["H", 0.1667, 0.1667, 0.2618], ["H", 0.3333, 0.5, 0.2618], ["H", 0.5, 0.8333, 0.2618], ["H", 0.5, 0.3333, 0.2618], ["H", 0.6667, 0.6667, 0.2618], ["H", 0.8333, 0.0, 0.2618], ["H", 0.6667, 0.1667, 0.2618], ["H", 0.8333, 0.5, 0.2618], ["H", 0.0, 0.8333, 0.2618], ["H", 0.0, 0.3333, 0.2618], ["Si", 0.1571, 0.8205, 0.8402], ["Er", 0.476, 0.869, 0.8773], ["O", 0.8027, 0.6652, 0.6458], ["O", 0.2067, 0.0279, 0.9199], ["O", 0.9006, 0.051, 0.8577], ["O", 0.1026, 0.3533, 0.7425], ["O", 0.729, 0.994, 0.9045], ["O", 0.3178, 0.6442, 0.6465], ["O", 0.0121, 0.0063, 0.9629], ["O", 0.6879, 0.8483, 0.7721], ["O", 0.5994, 0.0408, 0.7974], ["Er", 0.9302, 0.4422, 0.8534], ["O", 0.7332, 0.4377, 0.8684], ["Si", 0.7009, 0.2635, 0.7297], ["O", 0.1784, 0.6196, 0.916], ["O", 0.7915, 0.2838, 0.8203], ["Er", 0.7934, 0.0271, 0.811], ["O", 0.5344, 0.5798, 0.8022], ["O", 0.0758, 0.6151, 0.7585], ["O", 0.9614, 0.1785, 0.7865], ["O", 0.506, 0.4711, 0.9635], ["O", 0.9285, 0.6996, 0.7058], ["Si", 0.3434, 0.4675, 0.8776], ["O", 0.4676, 0.4133, 0.8746], ["O", 0.3526, 0.2141, 0.7441], ["O", 0.0366, 0.9568, 0.7428], ["O", 0.6317, 0.6474, 0.6923], ["Er", 0.9492, 0.3865, 0.7776], ["O", 0.8183, 0.9445, 0.6932], ["O", 0.4871, 0.7364, 0.9154], ["Er", 0.514, 0.8995, 0.7555], ["O", 0.654, 0.5024, 0.9192], ["O", 0.8748, 0.3424, 0.7158], ["O", 0.4177, 0.9747, 0.9146], ["O", 0.7012, 0.6747, 0.8787], ["O", 0.179, 0.3576, 0.6448], ["O", 0.1206, 0.4907, 0.6905], ["O", 0.9387, 0.8583, 0.9125], ["Si", 0.5632, 0.3774, 0.9443], ["Si", 0.2388, 0.4976, 0.6666], ["Er", 0.048, 0.3598, 0.9349], ["O", 0.9976, 0.0248, 0.647], ["O", 0.9987, 0.5098, 0.9625], ["Si", 0.9085, 0.0726, 0.6708], ["O", 0.1855, 0.8611, 0.6456], ["Er", 0.5325, 0.3896, 0.774], ["O", 0.351, 0.4784, 0.6889], ["O", 0.6593, 0.8113, 0.6437], ["O", 0.1356, 0.7816, 0.8054], ["O", 0.2961, 0.4679, 0.9128], ["Er", 0.415, 0.2789, 0.7008], ["Si", 0.6169, 0.1587, 0.8229], ["O", 0.8397, 0.1908, 0.9617], ["Si", 0.3289, 0.0049, 0.6588], ["Er", 0.6546, 0.1272, 0.9301], ["O", 0.8998, 0.2734, 0.8925], ["Er", 0.8468, 0.5007, 0.6793], ["O", 0.3383, 0.156, 0.6454], ["O", 0.3924, 0.6184, 0.8606], ["O", 0.6274, 0.0937, 0.7294], ["O", 0.1923, 0.8535, 0.9637], ["Si", 0.476, 0.5946, 0.7122], ["O", 0.7925, 0.8114, 0.8184], ["O", 0.6751, 0.3559, 0.6468], ["Er", 0.7001, 0.7452, 0.9287], ["O", 0.079, 0.4805, 0.8178], ["Si", 0.2063, 0.7334, 0.7786], ["O", 0.6118, 0.0751, 0.854], ["Si", 0.3588, 0.0573, 0.9383], ["O", 0.2189, 0.3401, 0.858], ["O", 0.6381, 0.3393, 0.7072], ["O", 0.3341, 0.1519, 0.9662], ["O", 0.4917, 0.2288, 0.9241], ["O", 0.5092, 0.2251, 0.819], ["Er", 0.3038, 0.5188, 0.8151], ["O", 0.146, 0.9703, 0.8445], ["O", 0.5182, 0.5219, 0.643], ["O", 0.4707, 0.0001, 0.6461], ["O", 0.9924, 0.5161, 0.6447], ["O", 0.2957, 0.8777, 0.7574], ["Si", 0.6434, 0.5036, 0.882], ["O", 0.6696, 0.343, 0.9647], ["Er", 0.817, 0.8019, 0.7281], ["Si", 0.3286, 0.6291, 0.9276], ["O", 0.2956, 0.3015, 0.7996], ["O", 0.3012, 0.8363, 0.8528], ["O", 0.3146, 0.0226, 0.6935], ["O", 0.4912, 0.0326, 0.965], ["O", 0.3357, 0.702, 0.7879], ["Si", 0.6558, 0.6686, 0.6568], ["O", 0.3296, 0.6416, 0.9634], ["O", 0.8448, 0.6797, 0.9622], ["O", 0.0119, 0.6961, 0.8586], ["O", 0.4686, 0.7315, 0.7218], ["O", 0.1696, 0.3242, 0.9653], ["Si", 0.8825, 0.1109, 0.8891], ["O", 0.748, 0.6382, 0.7684], ["O", 0.019, 0.1342, 0.912], ["O", 0.4864, 0.4868, 0.735], ["O", 0.8356, 0.1428, 0.6479], ["Er", 0.1413, 0.8498, 0.7233], ["Si", 0.688, 0.7133, 0.7908], ["Er", 0.9072, 0.8379, 0.8591], ["O", 0.6733, 0.852, 0.9645], ["Er", 0.0359, 0.7046, 0.9341], ["O", 0.7198, 0.3366, 0.7623], ["Si", 0.0527, 0.0149, 0.9283], ["Er", 0.1408, 0.1783, 0.7612], ["O", 0.0197, 0.2092, 0.6924], ["Si", 0.0302, 0.3447, 0.7109], ["Er", 0.3123, 0.2048, 0.84]]}, "structure_after_r2scan": {"lattice_angstrom": [[9.228, 5.328, 0.0], [-9.228, 5.328, 0.0], [0.0, 0.0, 44.967]], "sites_fractional": [["Si", 0.995, 0.5016, 0.6105], ["Si", 0.1666, 0.835, 0.6091], ["Si", 0.9978, 0.0034, 0.6107], ["Si", 0.166, 0.3365, 0.6088], ["Si", 0.3286, 0.6629, 0.6102], ["Si", 0.3335, 0.1688, 0.6083], ["Si", 0.4996, 0.5003, 0.6067], ["Si", 0.664, 0.8311, 0.6077], ["Si", 0.4968, 0.0014, 0.6098], ["Si", 0.6678, 0.3375, 0.6115], ["Si", 0.8297, 0.6654, 0.6083], ["Si", 0.8307, 0.1616, 0.6116], ["C", 0.1653, 0.6672, 0.5962], ["C", 0.3319, 0.0012, 0.5944], ["C", 0.1655, 0.1682, 0.5961], ["C", 0.3324, 0.501, 0.5947], ["C", 0.4962, 0.8328, 0.5968], ["C", 0.4996, 0.3333, 0.5953], ["C", 0.6661, 0.6671, 0.5934], ["C", 0.8311, 0.9986, 0.5954], ["C", 0.6664, 0.1671, 0.5975], ["C", 0.8314, 0.5014, 0.5949], ["C", 0.9985, 0.835, 0.597], ["C", 0.9961, 0.3323, 0.5968], ["Si", 0.1664, 0.6667, 0.5539], ["Si", 0.3333, 0.0002, 0.5531], ["Si", 0.1662, 0.1668, 0.5537], ["Si", 0.3329, 0.5003, 0.5531], ["Si", 0.4988, 0.8331, 0.5539], ["Si", 0.5002, 0.333, 0.5534], ["Si", 0.6669, 0.6666, 0.5524], ["Si", 0.8332, 1.0, 0.5536], ["Si", 0.667, 0.167, 0.5545], ["Si", 0.8328, 0.5, 0.5535], ["Si", 0.9996, 0.8336, 0.5539], ["Si", 0.9985, 0.3328, 0.5542], ["C", 0.1667, 0.5, 0.5396], ["C", 0.3333, 0.8333, 0.5396], ["C", 0.1667, 1.0, 0.5396], ["C", 0.3333, 0.3333, 0.5396], ["C", 0.5, 0.6667, 0.5396], ["C", 0.5, 0.1667, 0.5396], ["C", 0.6667, 0.5, 0.5396], ["C", 0.8333, 0.8333, 0.5396], ["C", 0.6667, 1.0, 0.5396], ["C", 0.8333, 0.3333, 0.5396], ["C", 0.0, 0.6667, 0.5396], ["C", 0.0, 0.1667, 0.5396], ["Si", 0.1667, 0.5, 0.4974], ["Si", 0.3333, 0.8333, 0.4974], ["Si", 0.1667, 1.0, 0.4974], ["Si", 0.3333, 0.3333, 0.4974], ["Si", 0.5, 0.6667, 0.4974], ["Si", 0.5, 0.1667, 0.4974], ["Si", 0.6667, 0.5, 0.4974], ["Si", 0.8333, 0.8333, 0.4974], ["Si", 0.6667, 1.0, 0.4974], ["Si", 0.8333, 0.3333, 0.4974], ["Si", 0.0, 0.6667, 0.4974], ["Si", 0.0, 0.1667, 0.4974], ["C", 0.1667, 0.6667, 0.4834], ["C", 0.3333, 0.0, 0.4834], ["C", 0.1667, 0.1667, 0.4834], ["C", 0.3333, 0.5, 0.4834], ["C", 0.5, 0.8333, 0.4834], ["C", 0.5, 0.3333, 0.4834], ["C", 0.6667, 0.6667, 0.4834], ["C", 0.8333, 0.0, 0.4834], ["C", 0.6667, 0.1667, 0.4834], ["C", 0.8333, 0.5, 0.4834], ["C", 0.0, 0.8333, 0.4834], ["C", 0.0, 0.3333, 0.4834], ["Si", 0.1667, 0.6667, 0.4414], ["Si", 0.3333, 0.0, 0.4414], ["Si", 0.1667, 0.1667, 0.4414], ["Si", 0.3333, 0.5, 0.4414], ["Si", 0.5, 0.8333, 0.4414], ["Si", 0.5, 0.3333, 0.4414], ["Si", 0.6667, 0.6667, 0.4414], ["Si", 0.8333, 0.0, 0.4414], ["Si", 0.6667, 0.1667, 0.4414], ["Si", 0.8333, 0.5, 0.4414], ["Si", 0.0, 0.8333, 0.4414], ["Si", 0.0, 0.3333, 0.4414], ["C", 1.0, 0.5, 0.4276], ["C", 0.1667, 0.8333, 0.4276], ["C", 0.0, 0.0, 0.4276], ["C", 0.1667, 0.3333, 0.4276], ["C", 0.3333, 0.6667, 0.4276], ["C", 0.3333, 0.1667, 0.4276], ["C", 0.5, 0.5, 0.4276], ["C", 0.6667, 0.8333, 0.4276], ["C", 0.5, 1.0, 0.4276], ["C", 0.6667, 0.3333, 0.4276], ["C", 0.8333, 0.6667, 0.4276], ["C", 0.8333, 0.1667, 0.4276], ["Si", 1.0, 0.5, 0.3855], ["Si", 0.1667, 0.8333, 0.3855], ["Si", 0.0, 0.0, 0.3855], ["Si", 0.1667, 0.3333, 0.3855], ["Si", 0.3333, 0.6667, 0.3855], ["Si", 0.3333, 0.1667, 0.3855], ["Si", 0.5, 0.5, 0.3855], ["Si", 0.6667, 0.8333, 0.3855], ["Si", 0.5, 1.0, 0.3855], ["Si", 0.6667, 0.3333, 0.3855], ["Si", 0.8333, 0.6667, 0.3855], ["Si", 0.8333, 0.1667, 0.3855], ["C", 0.1667, 0.6667, 0.3714], ["C", 0.3333, 0.0, 0.3714], ["C", 0.1667, 0.1667, 0.3714], ["C", 0.3333, 0.5, 0.3714], ["C", 0.5, 0.8333, 0.3714], ["C", 0.5, 0.3333, 0.3714], ["C", 0.6667, 0.6667, 0.3714], ["C", 0.8333, 0.0, 0.3714], ["C", 0.6667, 0.1667, 0.3714], ["C", 0.8333, 0.5, 0.3714], ["C", 0.0, 0.8333, 0.3714], ["C", 0.0, 0.3333, 0.3714], ["H", 0.1667, 0.6667, 0.3476], ["H", 0.3333, 0.0, 0.3476], ["H", 0.1667, 0.1667, 0.3476], ["H", 0.3333, 0.5, 0.3476], ["H", 0.5, 0.8333, 0.3476], ["H", 0.5, 0.3333, 0.3476], ["H", 0.6667, 0.6667, 0.3476], ["H", 0.8333, 0.0, 0.3476], ["H", 0.6667, 0.1667, 0.3476], ["H", 0.8333, 0.5, 0.3476], ["H", 0.0, 0.8333, 0.3476], ["H", 0.0, 0.3333, 0.3476], ["Si", 0.9989, 0.4993, 0.9996], ["Si", 0.1684, 0.8329, 1.0], ["Si", 0.0026, 0.0004, 0.9996], ["Si", 0.1683, 0.3302, 0.9999], ["Si", 0.3337, 0.6621, 0.9998], ["Si", 0.3331, 0.1578, 0.0005], ["Si", 0.5016, 0.4966, 0.0006], ["Si", 0.6681, 0.8354, 0.0002], ["Si", 0.5008, 0.9968, 0.0017], ["Si", 0.6681, 0.3328, 0.0014], ["Si", 0.834, 0.6688, 0.9993], ["Si", 0.8365, 0.1703, 0.9988], ["C", 0.1672, 0.6647, 0.0133], ["C", 0.3337, 0.996, 0.0151], ["C", 0.1692, 0.1643, 0.0137], ["C", 0.3356, 0.4972, 0.0136], ["C", 0.4988, 0.8291, 0.0143], ["C", 0.4992, 0.3292, 0.0138], ["C", 0.6666, 0.6657, 0.0136], ["C", 0.8369, 0.0032, 0.0132], ["C", 0.6694, 0.1676, 0.0141], ["C", 0.8335, 0.5008, 0.0137], ["C", 0.0009, 0.8336, 0.0137], ["C", 0.0021, 0.3344, 0.0136], ["Si", 0.1669, 0.6664, 0.0556], ["Si", 0.3328, 0.9989, 0.0564], ["Si", 0.1668, 0.1658, 0.0558], ["Si", 0.3339, 0.4996, 0.0558], ["Si", 0.4992, 0.832, 0.056], ["Si", 0.4995, 0.3324, 0.0561], ["Si", 0.6666, 0.6665, 0.0557], ["Si", 0.8343, 0.0011, 0.0555], ["Si", 0.6678, 0.1672, 0.056], ["Si", 0.8336, 0.5003, 0.0559], ["Si", 1.0, 0.8335, 0.0557], ["Si", 0.0001, 0.3334, 0.0556], ["C", 0.1667, 0.5, 0.0699], ["C", 0.3333, 0.8333, 0.0699], ["C", 0.1667, 1.0, 0.0699], ["C", 0.3333, 0.3333, 0.0699], ["C", 0.5, 0.6667, 0.0699], ["C", 0.5, 0.1667, 0.0699], ["C", 0.6667, 0.5, 0.0699], ["C", 0.8333, 0.8333, 0.0699], ["C", 0.6667, 1.0, 0.0699], ["C", 0.8333, 0.3333, 0.0699], ["C", 0.0, 0.6667, 0.0699], ["C", 0.0, 0.1667, 0.0699], ["Si", 0.1667, 0.5, 0.112], ["Si", 0.3333, 0.8333, 0.112], ["Si", 0.1667, 1.0, 0.112], ["Si", 0.3333, 0.3333, 0.112], ["Si", 0.5, 0.6667, 0.112], ["Si", 0.5, 0.1667, 0.112], ["Si", 0.6667, 0.5, 0.112], ["Si", 0.8333, 0.8333, 0.112], ["Si", 0.6667, 1.0, 0.112], ["Si", 0.8333, 0.3333, 0.112], ["Si", 0.0, 0.6667, 0.112], ["Si", 0.0, 0.1667, 0.112], ["C", 0.1667, 0.6667, 0.126], ["C", 0.3333, 0.0, 0.126], ["C", 0.1667, 0.1667, 0.126], ["C", 0.3333, 0.5, 0.126], ["C", 0.5, 0.8333, 0.126], ["C", 0.5, 0.3333, 0.126], ["C", 0.6667, 0.6667, 0.126], ["C", 0.8333, 0.0, 0.126], ["C", 0.6667, 0.1667, 0.126], ["C", 0.8333, 0.5, 0.126], ["C", 0.0, 0.8333, 0.126], ["C", 0.0, 0.3333, 0.126], ["Si", 0.1667, 0.6667, 0.168], ["Si", 0.3333, 0.0, 0.168], ["Si", 0.1667, 0.1667, 0.168], ["Si", 0.3333, 0.5, 0.168], ["Si", 0.5, 0.8333, 0.168], ["Si", 0.5, 0.3333, 0.168], ["Si", 0.6667, 0.6667, 0.168], ["Si", 0.8333, 0.0, 0.168], ["Si", 0.6667, 0.1667, 0.168], ["Si", 0.8333, 0.5, 0.168], ["Si", 0.0, 0.8333, 0.168], ["Si", 0.0, 0.3333, 0.168], ["C", 1.0, 0.5, 0.1819], ["C", 0.1667, 0.8333, 0.1819], ["C", 0.0, 0.0, 0.1819], ["C", 0.1667, 0.3333, 0.1819], ["C", 0.3333, 0.6667, 0.1819], ["C", 0.3333, 0.1667, 0.1819], ["C", 0.5, 0.5, 0.1819], ["C", 0.6667, 0.8333, 0.1819], ["C", 0.5, 1.0, 0.1819], ["C", 0.6667, 0.3333, 0.1819], ["C", 0.8333, 0.6667, 0.1819], ["C", 0.8333, 0.1667, 0.1819], ["Si", 1.0, 0.5, 0.224], ["Si", 0.1667, 0.8333, 0.224], ["Si", 0.0, 0.0, 0.224], ["Si", 0.1667, 0.3333, 0.224], ["Si", 0.3333, 0.6667, 0.224], ["Si", 0.3333, 0.1667, 0.224], ["Si", 0.5, 0.5, 0.224], ["Si", 0.6667, 0.8333, 0.224], ["Si", 0.5, 1.0, 0.224], ["Si", 0.6667, 0.3333, 0.224], ["Si", 0.8333, 0.6667, 0.224], ["Si", 0.8333, 0.1667, 0.224], ["C", 0.1667, 0.6667, 0.238], ["C", 0.3333, 0.0, 0.238], ["C", 0.1667, 0.1667, 0.238], ["C", 0.3333, 0.5, 0.238], ["C", 0.5, 0.8333, 0.238], ["C", 0.5, 0.3333, 0.238], ["C", 0.6667, 0.6667, 0.238], ["C", 0.8333, 0.0, 0.238], ["C", 0.6667, 0.1667, 0.238], ["C", 0.8333, 0.5, 0.238], ["C", 0.0, 0.8333, 0.238], ["C", 0.0, 0.3333, 0.238], ["H", 0.1667, 0.6667, 0.2618], ["H", 0.3333, 0.0, 0.2618], ["H", 0.1667, 0.1667, 0.2618], ["H", 0.3333, 0.5, 0.2618], ["H", 0.5, 0.8333, 0.2618], ["H", 0.5, 0.3333, 0.2618], ["H", 0.6667, 0.6667, 0.2618], ["H", 0.8333, 0.0, 0.2618], ["H", 0.6667, 0.1667, 0.2618], ["H", 0.8333, 0.5, 0.2618], ["H", 0.0, 0.8333, 0.2618], ["H", 0.0, 0.3333, 0.2618], ["Si", 0.1521, 0.8231, 0.838], ["Er", 0.468, 0.8732, 0.8774], ["O", 0.804, 0.6616, 0.6459], ["O", 0.1973, 0.0635, 0.9151], ["O", 0.8846, 0.0412, 0.8582], ["O", 0.0804, 0.3311, 0.7432], ["O", 0.7104, 0.0023, 0.9038], ["O", 0.3147, 0.6392, 0.6471], ["O", 0.0105, 0.0053, 0.9627], ["O", 0.6734, 0.8393, 0.7739], ["O", 0.5982, 0.0429, 0.7933], ["Er", 0.923, 0.4425, 0.8521], ["O", 0.7319, 0.448, 0.8664], ["Si", 0.6922, 0.2541, 0.7286], ["O", 0.1683, 0.6161, 0.9169], ["O", 0.7795, 0.285, 0.8201], ["Er", 0.7719, 0.0073, 0.812], ["O", 0.5249, 0.5634, 0.8018], ["O", 0.0584, 0.5811, 0.7626], ["O", 0.9467, 0.1585, 0.7889], ["O", 0.5141, 0.4837, 0.9628], ["O", 0.932, 0.7011, 0.7064], ["Si", 0.3427, 0.4731, 0.8771], ["O", 0.471, 0.4261, 0.875], ["O", 0.3354, 0.1977, 0.7443], ["O", 0.0253, 0.9529, 0.7434], ["O", 0.6357, 0.6348, 0.6923], ["Er", 0.9338, 0.3627, 0.7796], ["O", 0.8156, 0.935, 0.693], ["O", 0.4791, 0.7434, 0.9155], ["Er", 0.5088, 0.8909, 0.7544], ["O", 0.6755, 0.5193, 0.9184], ["O", 0.8651, 0.3345, 0.7137], ["O", 0.4153, 0.0062, 0.9136], ["O", 0.698, 0.6857, 0.8787], ["O", 0.178, 0.3536, 0.6451], ["O", 0.1217, 0.4829, 0.6918], ["O", 0.9322, 0.8577, 0.9125], ["Si", 0.5767, 0.3985, 0.9433], ["Si", 0.238, 0.4922, 0.6671], ["Er", 0.0408, 0.3573, 0.9344], ["O", 0.9952, 0.0201, 0.647], ["O", 0.9904, 0.5009, 0.9627], ["Si", 0.9027, 0.064, 0.6705], ["O", 0.1856, 0.8606, 0.6457], ["Er", 0.5183, 0.3748, 0.774], ["O", 0.353, 0.4736, 0.6888], ["O", 0.6593, 0.8064, 0.6441], ["O", 0.1535, 0.7894, 0.8033], ["O", 0.2929, 0.4717, 0.9122], ["Er", 0.407, 0.2703, 0.7019], ["Si", 0.6084, 0.1511, 0.8202], ["O", 0.8398, 0.1917, 0.9619], ["Si", 0.3293, 0.005, 0.6584], ["Er", 0.6457, 0.1211, 0.9341], ["O", 0.8971, 0.2805, 0.8901], ["Er", 0.8396, 0.4975, 0.6792], ["O", 0.3374, 0.1553, 0.6453], ["O", 0.3851, 0.6221, 0.8596], ["O", 0.6201, 0.0837, 0.7282], ["O", 0.1644, 0.8331, 0.9636], ["Si", 0.4808, 0.5837, 0.7121], ["O", 0.7823, 0.7984, 0.8187], ["O", 0.6764, 0.3558, 0.6467], ["Er", 0.6942, 0.7446, 0.9284], ["O", 0.0717, 0.4637, 0.8183], ["Si", 0.199, 0.7131, 0.777], ["O", 0.6068, 0.0532, 0.8489], ["Si", 0.3508, 0.0984, 0.9297], ["O", 0.2233, 0.342, 0.8572], ["O", 0.6271, 0.3283, 0.7062], ["O", 0.3364, 0.1383, 0.9643], ["O", 0.4834, 0.2628, 0.921], ["O", 0.4949, 0.2117, 0.8184], ["Er", 0.2958, 0.5098, 0.815], ["O", 0.1349, 0.9706, 0.8408], ["O", 0.5179, 0.5195, 0.643], ["O", 0.4705, 0.9994, 0.6463], ["O", 0.988, 0.5126, 0.6458], ["O", 0.2807, 0.8417, 0.7517], ["Si", 0.6461, 0.5154, 0.881], ["O", 0.6626, 0.3361, 0.9633], ["Er", 0.8133, 0.7936, 0.7281], ["Si", 0.3215, 0.6302, 0.9278], ["O", 0.2862, 0.2939, 0.7989], ["O", 0.2894, 0.8466, 0.8559], ["O", 0.3137, 0.0242, 0.6932], ["O", 0.5084, 0.0013, 0.9663], ["O", 0.3336, 0.691, 0.7872], ["Si", 0.6567, 0.6636, 0.6568], ["O", 0.3269, 0.6398, 0.9635], ["O", 0.835, 0.6729, 0.9628], ["O", 0.002, 0.6955, 0.854], ["O", 0.4853, 0.7247, 0.7229], ["O", 0.1653, 0.3242, 0.9642], ["Si", 0.8652, 0.1124, 0.8881], ["O", 0.7374, 0.6332, 0.7669], ["O", 0.9931, 0.1314, 0.913], ["O", 0.4806, 0.4674, 0.7342], ["O", 0.8289, 0.1338, 0.6479], ["Er", 0.1401, 0.8658, 0.7222], ["Si", 0.6769, 0.7021, 0.7907], ["Er", 0.903, 0.8385, 0.8583], ["O", 0.6748, 0.8457, 0.9648], ["Er", 0.016, 0.6868, 0.9356], ["O", 0.708, 0.3254, 0.7613], ["Si", 0.0362, 0.0166, 0.9276], ["Er", 0.1254, 0.1681, 0.7629], ["O", 0.0125, 0.2017, 0.6919], ["Si", 0.0202, 0.3348, 0.7108], ["Er", 0.3026, 0.2005, 0.8388]]}, "definitions": "The barrier for holes is the channel's valence edge less the insulator's, and that for electrons is the insulator's conduction edge less the channel's. By our own rule, the glass's valence edge passes over one filled level for every 20 anions, which in oxides usually puts it 0.2 to 0.7 eV under the highest, and with nitrogen can put it further. Its conduction edge passes over up to as many empty levels that are spread over fewer than ten atoms.", "run_times": ["r²SCAN and HSE06 on the channel's crystal in our DFT code (8 atoms): 8 s on 16 vCPUs (Intel Xeon).", "melt, quench and vibrations of the glass with PET-MAD, 6 runs (110 atoms): 1,765 to 1,879 s each on 4 vCPUs (AMD EPYC).", "r²SCAN relaxation of the glass in our DFT code, 6 runs (110 atoms): 159 to 420 s each on 16 vCPUs (AMD EPYC, Intel Xeon).", "levels of the glass in our DFT code, once with HSE06 and twice with dielectric-dependent PBE0, 6 runs (110 atoms): 327 to 532 s each on 16 vCPUs (AMD EPYC, Intel Xeon).", "melt and quench of the insulator on the channel with PET-MAD, 10 runs (279 atoms): 1,216 to 1,776 s each on 16 vCPUs (AMD EPYC).", "r²SCAN relaxation of the stack in our DFT code, 10 runs (375 atoms): 235 to 571 s each on 16 vCPUs (AMD EPYC, Intel Xeon)."]}